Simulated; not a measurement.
{"formula": "TbNi4Cd", "space_group": "F-43m", "property": "orbital make-up of the electronic states", "method": {"name": "r²SCAN, with Löwdin's projections of the states", "program": "our DFT code", "known_error": "In our tests on 61 crystals, our DFT code and VASP agreed within 0.05 eV on a centre and 1 point on a share nine times in ten, but another choice of orbitals often changes a share by 10 to 60% of itself, and typically moves a centre by 0.1 eV, or by 0.3 for an early metal's d and 0.7 for a metal's p."}, "notes": ["Our DFT code projects the states on free atoms' orbitals, made orthogonal by Löwdin's method, and our own script averages over energy, so counts and shares are approximate.", "A shell's centre is the mean energy of the middle 80% of its filled states, over all its element's atoms, and its marks are the means around their 10% and 90% points. Its count includes its share of the bonds, so a formally empty shell has one too.", "In our tests against measurement (in arXiv:1505.05245 and arXiv:2007.11150), r²SCAN put the d states of Zn and Cd 1.6 to 3.2 eV too high.", "Energies are from the Fermi level, and states are counted down to −12 eV, or −17 for Tb 5d and Cd 4d. A shell may have gaps between its marks, so its centre is a mean and needn't be a level. Weight in a distant band can pull a mark far out, and the centre too.", "Densities of states are of both spins, and are converged to about 5%, except beside narrow peaks and in dips. Those at the Fermi level are averaged over about 0.1 eV, so beside a steep edge they take in its tail.", "The rest of the states lies in shells that aren't named, such as most elements' outer s, or in no orbital, as between the atoms. Most metals' empty p shells aren't projected on, so their neighbours' counts and shares take in part of that weight.", "The d shell of Tb is wide enough to take in part of the neighbours' states, so its weight in the filled states and at the Fermi level can be too high.", "The remaining notes are on the crystal's structure and ground state.", "Tb is calculated as trivalent, with its 4f electrons held in the core, so their moment and levels are left out. Its PAW file is pslibrary's, regenerated with an added f projector that was set by agreement with VASP."], "caution": "The crystal's structure or ground state is in some doubt; see the notes after the results.", "structure": {"cell": {"a": 6.967}, "sites": [["Tb", "4a", 0, 0, 0], ["Ni", "16e", 0.6239, 0.6239, 0.6239], ["Cd", "4c", 0.25, 0.25, 0.25]], "relaxed_in": "r²SCAN", "starting_structure": "a calculated one from the Materials Project"}, "values": {"filled_shells": {"Tb 5d": {"electrons_per_atom": 2.8, "centre_eV": -2.65, "lower_mark_eV": -5.4, "upper_mark_eV": -0.7}, "Ni 3d": {"electrons_per_atom": 8.9, "centre_eV": -1.71, "lower_mark_eV": -3.1, "upper_mark_eV": -0.6}, "Cd 4d": {"electrons_per_atom": 9.9, "centre_eV": -9.13, "lower_mark_eV": -9.2, "upper_mark_eV": -9.1}}, "states_at_the_fermi_level_per_eV_per_atom": 0.49, "mean_states_per_eV_per_atom_in_ranges_from_the_fermi_level": {"−1.5 to 0 eV": 1.93, "−0.3 to 0 eV": 0.88, "0 to 0.3 eV": 0.47, "0 to 1.5 eV": 0.51}, "shares_at_the_fermi_level_percent": {"Ni 3d": 80, "Tb 5d": 5, "the rest": 14}, "states_at_the_fermi_level_per_eV_per_atom_of_its_element": {"Tb 5d": 0.16, "Ni 3d": 0.59, "Cd 4d": 0.004}}, "ground_state": {"method": "r²SCAN", "program": "our DFT code", "energy_above_hull_meV_per_atom": 0, "magnetic_order_without_4f_moments": "ferromagnetic", "kind_of_order_is_decided_in_this_method": false}, "notes_on_the_results": {"notes": ["Within 1.5 eV of the Fermi level the density of states, per eV and atom and averaged over about 0.1 eV, is highest (3.26) at −0.85 eV. It stays above half of that from −2.68 to −0.63 eV, which reaches beyond those 1.5 eV. Within 1.5 eV of the Fermi level it is lowest (0.39) at the upper end of that range.", "The remaining notes are on the crystal's structure and ground state.", "The magnetic order is undecided, since the lowest states are too close to rank with confidence. DFT often gives a metal weak moments, outside its 4f shells, that the real one lacks, so this one's may not be real."]}, "run_times": {"this_property": ["Our DFT code, r²SCAN single point with density of states (6 atoms, 9×9×9 k-mesh, 16×16×16 k-mesh for the density of states, spin-polarised): 82 s on 4 vCPUs (AMD EPYC)."]}}